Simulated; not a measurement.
{"formula": "KZrSnF7", "space_group": "Pmna", "property": "dielectric response", "method": {"name": "r²SCAN perturbation theory, at 0 K", "program": "dft", "known_error": "In our tests against measurements, in r²SCAN, electronic permittivities under 5, in transition metals' compounds, were typically 10% off (4 crystals), and static ones under 20 were 4% off (85, mostly measured at room temperature)."}, "notes": ["The indices and the reflectance, at normal incidence, hold well below the gap and above the vibrations, and the polarisability is by Clausius and Mossotti's relation. A single permittivity is a mean over directions, and the single index and the reflectance follow from the mean electronic permittivity. The principal indices are listed lowest first, and the birefringence is their spread.", "Tensors have x along a and y in the plane of a and b, and a Born tensor is that of the atom at its site's listed position, with a row for each direction of the field. An element's sites are numbered in the structure's order.", "The listed frequencies are harmonic, at Γ and transverse, with each degenerate set given once. Stability away from Γ wasn't calculated.", "The values leave out spin–orbit coupling.", "The remaining notes are on the crystal's structure and ground state.", "The gap of a halide in r²SCAN is typically 25 to 35% too narrow, by our tests."], "structure": {"cell": {"a": 8.356, "b": 5.949, "c": 12.428}, "sites": [["K", "4g", 0.25, 0.2875, 0.25], ["Zr", "4h", 0, 0.2493, 0.5851], ["Sn", "4h", 0, 0.2601, 0.9078], ["F", "4e", 0.3559, 0, 0], ["F", "4h", 0, -0.0019, 0.6933], ["F", "4h", 0, 0.3729, 0.4275], ["F", "4h", 0, 0.3828, 0.0836], ["F", "4h", 0, 0.403, 0.7413], ["F", "8i", 0.2343, 0.346, 0.6087]], "relaxed_in": "r²SCAN", "starting_structure": "a measured one from the Crystallography Open Database"}, "values": {"static_permittivity": 12.1, "electronic_permittivity": 2.62, "ionic_permittivity": 9.51, "refractive_index": 1.62, "principal_refractive_indices": [1.607, 1.619, 1.629], "birefringence": 0.023, "reflectance_below_the_gap": 0.056, "electronic_polarisability_Å3_per_formula_unit": 12.9, "static_permittivity_tensor": [[12.4, 0, 0], [0, 7.74, 0], [0, 0, 16.2]], "electronic_permittivity_tensor": [[2.62, 0, 0], [0, 2.58, 0], [0, 0, 2.66]], "born_charges_e": [{"site": "K", "mean": 1.27, "tensor": [[1.24, 0, -0.03], [0, 1.31, 0], [-0.03, 0, 1.25]]}, {"site": "Zr", "mean": 4.89, "tensor": [[4.89, 0, 0], [0, 4.73, -0.21], [0, -0.08, 5.04]]}, {"site": "Sn", "mean": 3.02, "tensor": [[3.34, 0, 0], [0, 2.61, 0.22], [0, 0.08, 3.11]]}, {"site": "F1", "mean": -1.21, "tensor": [[-1.13, 0, 0], [0, -1.47, 0.61], [0, 0.62, -1.04]]}, {"site": "F2", "mean": -1.19, "tensor": [[-0.71, 0, 0], [0, -1.3, 0.39], [0, 0.51, -1.56]]}, {"site": "F3", "mean": -1.25, "tensor": [[-0.71, 0, 0], [0, -1.58, 0.6], [0, 0.57, -1.47]]}, {"site": "F4", "mean": -1.31, "tensor": [[-0.56, 0, 0], [0, -1.92, -0.51], [0, -0.58, -1.46]]}, {"site": "F5", "mean": -1.42, "tensor": [[-0.7, 0, 0], [0, -0.92, 0.1], [0, 0.09, -2.65]]}, {"site": "F6", "mean": -1.39, "tensor": [[-2.84, -0.04, -0.1], [0.02, -0.73, -0.06], [0.06, -0.08, -0.62]]}], "infrared_active_frequencies_cm-1": [41, 55, 57, 72, 75, 80, 81, 95, 96, 98, 117, 123, 133, 134, 145, 148, 173, 191, 192, 193, 225, 232, 244, 248, 252, 253, 277, 297, 298, 300, 326, 326, 338, 340, 348, 365, 376, 404, 405, 413, 435, 443, 483, 510, 556, 557], "permittivity_that_each_adds": [0.0, 0.0, 0.44, 0.4, 0.29, 0.0, 1.57, 0.0, 0.25, 0.0, 1.16, 0.27, 0.48, 0.15, 0.18, 0.56, 0.02, 0.0, 0.48, 0.4, 0.47, 0.2, 0.28, 0.18, 0.05, 0.06, 0.1, 0.16, 0.12, 0.06, 0.0, 0.03, 0.0, 0.05, 0.15, 0.15, 0.01, 0.0, 0.06, 0.54, 0.01, 0.01, 0.1, 0.04, 0.0, 0.0], "other_optical_frequencies_cm-1": [34, 44, 45, 45, 50, 54, 76, 83, 87, 91, 93, 100, 106, 107, 111, 116, 120, 121, 122, 122, 131, 132, 137, 140, 140, 162, 171, 171, 177, 181, 181, 181, 193, 212, 213, 222, 226, 234, 237, 249, 249, 268, 275, 276, 283, 294, 304, 309, 310, 312, 343, 347, 359, 363, 363, 370, 381, 387, 396, 403, 405, 407, 419, 432, 438, 465, 486, 492, 495, 550, 551], "highest_polar_longitudinal_frequency_cm-1": 561}, "ground_state": {"method": "r²SCAN", "program": "dft", "energy_above_hull_meV_per_atom": 0, "magnetic_order": "none"}, "notes_on_the_results": {"notes": ["Of the 9.51 that the ions add to the mean permittivity, 1.57 comes from the vibration at 81 cm⁻¹ (kinetic energy 67% K, 21% F and 11% Zr) and 1.16 from that at 117 cm⁻¹ (50% F, 24% Sn and 19% K). The lowest vibration that adds 0.1 or more is at 57 cm⁻¹ (34% F, 32% Sn, 22% Zr and 12% K), and adds 0.44. The polar vibrations' mean frequency, weighted by what each adds and taken over inverse squares, is 111 cm⁻¹.", "The lowest optical vibration's kinetic energy is 38% F, 37% Sn, 13% K and 12% Zr, and the highest one's 99% F.", "The structure's symmetry forbids piezoelectricity."]}, "run_times": {"this_property": ["r²SCAN DFPT Γ-point phonons, permittivity and Born charges with their ground state (40 atoms, 16 k-points, further k-points of its own for the field's response): 19 min on 4 vCPUs (Intel Xeon Platinum 8259CL)."]}}